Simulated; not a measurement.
{"formula": "Rh2SiSb", "space_group": "P2_1/m", "property": "Mössbauer parameters", "of": {"nucleus": "121Sb"}, "method": {"name": "r²SCAN", "program": "dft", "known_error": "In our tests its isomer shifts missed 16 measured ones by 0.5 mm/s on average, and its quadrupole couplings missed 83 measured ones of various elements, three of them Sb's, by 10% in the median."}, "notes": ["The parameters are for atoms at rest. Velocities are for the γ ray of 37.13 keV. The coupling is eQVzz, for the ground level's tabulated quadrupole moment Q of −543 mb (Stone, IAEA, INDC(NDS)-0833, 2021).", "The isomer shift is against InSb, from the density at the nucleus by a straight line that is fitted to the measured shifts of 16 sites. In our tests that line put InSb itself at +0.47 mm/s, and not at zero. How well it ranks similar crystals hasn't been tested.", "Spin–orbit coupling is left out, which can move the gradients at and beside Sb. In our tests it moved some heavy elements' by next to nothing, and Bi's in Bi₂Se₃ by over half.", "Where the asymmetry is near 1, the signs and Vzz's axis say little."], "structure": {"cell": {"a": 5.585, "b": 3.671, "c": 6.391, "beta": 89.92}, "sites": [["Rh", "2e", 0.0061, 0.25, 0.2657], ["Rh", "2e", 0.4964, 0.25, 0.1802], ["Si", "2e", 0.8072, 0.25, 0.9246], ["Sb", "2e", 0.2985, 0.25, 0.5871]], "relaxed_in": "r²SCAN", "starting_structure": "a calculated one from the Open Quantum Materials Database"}, "values": {"sites": {"Sb": {"isomer_shift_mm_per_s": 0.95, "quadrupole_coupling_mm_per_s": 5.65, "Vzz_1e21_V_per_m2": 12.9, "asymmetry": 0.99}}}, "ground_state": {"method": "r²SCAN", "program": "dft", "energy_above_hull_meV_per_atom": 73, "magnetic_order": "none"}, "notes_on_the_results": {"notes": ["At Sb the asymmetry is so near 1 that the quadrupole coupling and Vzz have no sign.", "By Löwdin's projections, Sb's valence shell holds 1.58 s and 3.22 p electrons, of which the p orbital along the axis of Vzz holds 1.14 electrons, and the two across it 1.04 each on average. These counts move charge from anions to cations, so they compare only between sites with like neighbours, and to about 0.03 electron. In our tests an imbalance of under 0.2 electron followed the gradient poorly. In a few test crystals an s electron was worth about −19 mm/s of shift, and a p electron +1."]}, "run_times": {"this_property": ["r²SCAN single point with electric field gradients, 2 runs (8 atoms): 17 s (1,344 k-points) and 32 s (2,880 k-points) on 16 vCPUs (AMD EPYC).", "r²SCAN single point (8 atoms, 672 k-points): 14 s on 16 vCPUs (AMD EPYC).", "Together these used 17 vCPU-minutes."]}}